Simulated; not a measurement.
{"formula": "C13H11NO5", "space_group": "P-1", "property": "relaxed structure and formation energy", "method": {"name": "r²SCAN+rVV10", "program": "dft", "known_error": "On molecular and organic crystals with hydrogen in our tests, none with a Hubbard U, it put 14 formation energies 0.1 eV per atom below their measured enthalpies, and made volumes 5% too small, on average. Its competing phases and elements may have used any of our builds. Put on one zero, their energies agreed within 0.13 meV per atom in nine of ten, but about one magnetic run in fifty ended in another state."}, "notes": ["The hull is built from a list of measured and predicted phases of these elements, in the same method. Most of those were relaxed by a learned potential and then loosely by DFT, which in a few left the potential's cell as it was.", "The formation energy leaves out zero-point energy, which matters with so much hydrogen, and in our tests those of compounds rich in N–H bonds lay 0.06 to 0.19 eV per atom below their measured enthalpies.", "The cohesive energy is relative to free atoms, and not to free molecules.", "An organic compound can lie far above the hull and still keep, since its bonds change only over high barriers.", "The groups are judged by their atoms' distances, and leave out bonds to metals.", "A label such as C1 counts that element's sites, in the structure's order.", "The formation energy is relative to graphite, H₂ molecules, O₂ molecules and N₂ molecules.", "Our list of phases has no other structure of this formula, so none was compared.", "In a crystal of molecules, the gap in r²SCAN+rVV10 was typically 35 to 45% narrower than by G₀W₀ in our tests."], "structure": {"cell": {"a": 7.067, "b": 7.416, "c": 11.46, "alpha": 74.69, "beta": 78.04, "gamma": 89.45}, "sites": [["C", "2i", 0.0193, 0.2571, 0.1514], ["C", "2i", 0.0317, 0.2791, 0.7091], ["C", "2i", 0.0732, 0.7735, 0.0691], ["C", "2i", 0.1103, 0.7767, 0.1849], ["C", "2i", 0.1153, 0.2857, 0.9338], ["C", "2i", 0.1681, 0.8017, 0.8511], ["C", "2i", 0.1639, 0.2988, 0.0452], ["C", "2i", 0.2152, 0.8195, 0.9581], ["C", "2i", 0.2143, 0.3372, 0.7172], ["C", "2i", 0.281, 0.8305, 0.485], ["C", "2i", 0.2949, 0.0355, 0.465], ["C", "2i", 0.3393, 0.1565, 0.3531], ["C", "2i", 0.3564, 0.3624, 0.335], ["H", "2i", 0.0057, 0.2842, 0.6186], ["H", "2i", 0.0474, 0.271, 0.238], ["H", "2i", 0.2538, 0.8193, 0.19], ["H", "2i", 0.2754, 0.8314, 0.7651], ["H", "2i", 0.2625, 0.0847, 0.5477], ["H", "2i", 0.3296, 0.3856, 0.6367], ["H", "2i", 0.3606, 0.861, 0.9603], ["H", "2i", 0.3417, 0.6279, 0.4064], ["H", "2i", 0.3859, 0.3904, 0.8269], ["H", "2i", 0.3663, 0.3898, 0.1124], ["H", "2i", 0.3694, 0.1066, 0.2706], ["O", "2i", 0.2035, 0.7269, 0.5855], ["O", "2i", 0.3322, 0.4233, 0.4292], ["O", "2i", 0.3564, 0.7733, 0.3865], ["O", "2i", 0.3472, 0.3518, 0.037], ["O", "2i", 0.3991, 0.464, 0.2241], ["N", "2i", 0.2512, 0.3373, 0.826]], "relaxed_in": "r²SCAN+rVV10", "before_relaxation": {"source": "a measured one from the Crystallography Open Database", "space_group": "P-1", "cell": {"a": 7.328, "b": 7.436, "c": 11.568, "alpha": 79.35, "beta": 74.99, "gamma": 89.34}, "sites": [["C", "2i", 0.0359, 0.24, 0.1492], ["C", "2i", 0.0373, 0.3185, 0.7106], ["C", "2i", 0.0604, 0.7545, 0.0696], ["C", "2i", 0.0991, 0.742, 0.1842], ["C", "2i", 0.1228, 0.2975, 0.9315], ["C", "2i", 0.1473, 0.8109, 0.8515], ["C", "2i", 0.1728, 0.2927, 0.0421], ["C", "2i", 0.1962, 0.8102, 0.9577], ["C", "2i", 0.216, 0.3689, 0.7167], ["C", "2i", 0.2713, 0.8387, 0.4784], ["C", "2i", 0.2882, 0.0412, 0.458], ["C", "2i", 0.348, 0.1468, 0.3509], ["C", "2i", 0.3637, 0.351, 0.3331], ["H", "2i", 0.0109, 0.3258, 0.6355], ["H", "2i", 0.0649, 0.2382, 0.2231], ["H", "2i", 0.219, 0.7754, 0.188], ["H", "2i", 0.2379, 0.8461, 0.7778], ["H", "2i", 0.254, 0.0969, 0.5258], ["H", "2i", 0.3093, 0.4112, 0.6453], ["H", "2i", 0.318, 0.8462, 0.9562], ["H", "2i", 0.3404, 0.6408, 0.4008], ["H", "2i", 0.3651, 0.4039, 0.8245], ["H", "2i", 0.3689, 0.3693, 0.1021], ["H", "2i", 0.3823, 0.0924, 0.2825], ["O", "2i", 0.1931, 0.7506, 0.5758], ["O", "2i", 0.3316, 0.4222, 0.4254], ["O", "2i", 0.3481, 0.769, 0.3826], ["O", "2i", 0.3534, 0.3409, 0.0312], ["O", "2i", 0.4123, 0.4379, 0.225], ["N", "2i", 0.2539, 0.3572, 0.8235]]}}, "values": {"formation_energy_eV_per_atom": -0.357, "energy_above_hull_meV_per_atom": 205, "cohesive_energy_eV_per_atom": 5.19, "band_gap_eV": 2.24, "gap_is_direct": false, "least_direct_gap_eV": 2.26, "density_g_per_cm3": 1.53, "volume_Å3_per_atom": 9.44, "magnetic_order": "none", "covalent_groups_of_non_metals_per_formula_unit": {"C9H8NO": 1, "C4H3O4": 1}, "dimensions_of_bonding": 0, "is_polar": false, "nearest_neighbours_Å": {"H–O": 1.01, "H–N": 1.04, "C–H": 1.08, "C–O": 1.22, "C–C": 1.33, "C–N": 1.33}, "neighbours": {"C1, C2, C4, C6, C8, C11 and C12": "1 H at 1.08 to 1.09 Å and 2 C at 1.33 to 1.49 Å (C–C–C 119 to 123°)", "C3": "3 C (2 at 1.41 and 1 at 1.42 Å)", "C5": "1 N at 1.36 Å and 2 C at 1.42 Å", "C7": "1 O at 1.33 Å and 2 C at 1.38 and 1.42 Å", "C9": "1 H at 1.08 Å, 1 N at 1.33 Å and 1 C at 1.39 Å (N–C–C 120°)", "C10 and C13": "2 O at 1.22 to 1.32 Å (124 to 125° apart) and 1 C at 1.48 to 1.49 Å", "H1, H2, H3, H4, H5, H6, H7 and H11": "1 C at 1.08 to 1.09 Å", "H8": "1 O at 1.04 Å, facing 1 O at 1.47 Å (O–H···O 177°)", "H9": "1 N at 1.04 Å, facing 1 O at 1.77 Å (N–H···O 159°)", "H10": "1 O at 1.01 Å, facing 1 O at 1.58 Å (O–H···O 176°)", "O1, O2 and O5": "1 C at 1.22 to 1.27 Å", "O3 and O4": "1 H at 1.01 to 1.04 Å and 1 C at 1.32 to 1.33 Å", "N": "1 H at 1.04 Å and 2 C at 1.33 and 1.36 Å (C–N–C 123°)"}, "lowest_mixture_of_other_formulas": [{"formula": "C", "share_of_atoms": 0.417}, {"formula": "H2O", "space_group": "R-3", "share_of_atoms": 0.3, "formation_energy_eV_per_atom": -1.067, "structure_is_from": "the Materials Project"}, {"formula": "(NH4)2CO3·H2O", "space_group": "Pnma", "share_of_atoms": 0.283, "formation_energy_eV_per_atom": -0.855, "structure_is_from": "OQMD"}], "energy_above_that_mixture_meV_per_atom": 205}, "measured": ["Measured at 273 K: a = 7.328 Å, b = 7.436 Å, c = 11.568 Å, α = 79.35°, β = 74.99° and γ = 89.34° (Franklin and Balasubramanian, Acta Crystallographica C, 2009; COD 2016992). The relaxed volume is 5.3% smaller. In the measured cell, the relaxed fractional coordinates put the farthest atom 0.42 Å from its measured place."], "notes_on_the_results": {"notes": ["DFT reaches this structure both by itself and after a learned potential has taken the relaxation's first steps. No distortion of lower symmetry was looked for, except any that an order of spins or orbitals brings, so the crystal may be unstable against one.", "Its volume ends 5% smaller than in the measured structure from which it began. The calculation leaves out thermal and zero-point expansion.", "The strongest bonds, judged by their lengths, form separate C₉H₈ON and C₄H₃O₄ groups, and the shortest contact between those is H–O at 1.47 Å. That joins two of one kind of part, and not parts of different kinds. Between atoms other than H it is O–O at 2.51 Å.", "No moments survive from a start with parallel spins.", "The band gap is indirect, from the zone-boundary point k = (0, 0.5, 0) to a point near k = (0.17, 0.4, 0.12). At their nearest, the two edges' k-points lie 0.18 Å⁻¹ apart. The least direct gap lies at the zone-boundary point k = (0, 0.5, 0). Here k is in the reciprocal axes of the conventional cell."]}, "run_times": {"relaxation_and_ground_state": ["The learned potential PET-MAD, first guess at the structure, which DFT may not use (60 atoms): 48 s on 4 vCPUs (AMD EPYC).", "r²SCAN+rVV10 single point, 2 runs (60 atoms, 18 k-points, spin-polarised): 13 to 17 s each on 16 vCPUs (AMD EPYC).", "r²SCAN+rVV10 relaxation, 5 runs (60 atoms): from 11 s (18 k-points, 2 steps) to 46 s (18 k-points, 20 steps) on 16 vCPUs (AMD EPYC), summing to 2.2 min.", "r²SCAN+rVV10 single point with band energies, 3 runs (60 atoms, 18 k-points): from 14 s (bands at 39 k-points) to 31 s (bands at 107 k-points) on 16 vCPUs (AMD EPYC), summing to 64 s.", "Together these used 64 vCPU-minutes."]}}